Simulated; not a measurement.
{"formula": "FeB", "space_group": "Cmcm", "property": "surface energy and work function", "of": {"face": "(0 0 1)", "termination": "FeB, with FeB at 1.46 Å beneath it as cut"}, "method": {"name": "r²SCAN on a slab", "program": "dft", "known_error": "In our r²SCAN tests on four faces of Fe and Ni, work functions were 0.25 to 1.0 eV too low, and Fe's mean surface energy matched measurement; other magnets' are untested."}, "notes": ["The slab was started in the crystal's magnetic order, and no other was tried at the face.", "The surface stress is rough: in our test on one face of a metal, it went from 0.8 to 1.9 N/m with the mesh and the thickness.", "The moments are sizes, for each element's outermost atoms, however deep those lie. Each is within a sphere whose radius is about 0.4 of its atom's shortest bond, so a change in that bond at the face changes the value by that alone.", "The cut breaks 45.3 Fe–Fe (2.60 to 2.92 Å), 36.3 Fe–B (2.15 Å) and 9.1 B–B (1.78 Å) bonds per nm², for the two new faces together.", "The slab is bare and stoichiometric. A learned potential (PET-OMat) chose its cut and starting positions, from which r²SCAN relaxed it. A reconstruction may have been missed, and no other thickness was tried.", "The remaining notes are on the crystal's structure and ground state.", "r²SCAN can give a metal moments that are too large, or that the real one lacks, and can choose the wrong order."], "structure": {"cell": {"a": 2.905, "b": 7.593, "c": 2.922}, "sites": [["Fe", "4c", 0, 0.1457, 0.25], ["B", "4c", 0, 0.4336, 0.25]], "relaxed_in": "r²SCAN", "starting_structure": "a calculated one from the Materials Project", "slab": {"atoms": 16, "thickness_A": 11.7, "surface_cell": {"a": 2.9, "b": 4.06, "gamma": 110.9}}}, "values": {"surface_energy_J_per_m2": 3.18, "work_function_eV": 4.83, "tensile_surface_stress_averaged_over_directions_N_per_m": 3.6, "outer_atoms_move_out_from_slab_middle_A": {"Fe": -0.1, "B": -0.02}, "moment_within_spheres_of_topmost_atoms_μB": {"Fe": 2.07}, "their_moment_within_spheres_in_the_crystal_μB": {"Fe": 1.99}}, "measured": ["Measured on FeB (Pnma): work function 3.6 eV."], "ground_state": {"method": "r²SCAN", "program": "dft", "energy_above_hull_meV_per_atom": 0, "magnetic_order": "ferromagnetic"}, "notes_on_the_results": {"notes": ["Another cut of this face gives 3.02 J/m²."]}, "run_times": {"this_property": ["The learned potential PET-OMat, screening and relaxations of candidate slabs, 3 runs (at most 96 atoms): from 19 s (1 face) to 68 s (12 faces) on 16 vCPUs, summing to 1.8 min.", "r²SCAN relaxation in a fixed cell, 4 runs (spin-polarised, cell with vacuum): from 55 s (16 atoms, 169 k-points, 5 steps) to 13 min (32 atoms, 63 k-points, 6 steps) on 16 vCPUs, summing to 20 min.", "r²SCAN single point, 8 runs (spin-polarised): from 14 s (4 atoms, 8,303 k-points) to 9.3 min (32 atoms, 140 k-points, cell with vacuum) on 16 vCPUs, summing to 18 min.", "Together these used 11 vCPU-hours.", "These runs were for 4 cuts of its faces together."]}}